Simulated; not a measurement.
{"formula": "Sr12MgAg6", "space_group": "Im-3", "property": "magnetic ground state among collinear orders", "method": {"name": "r²SCAN", "program": "dft", "known_error": "On metals with no moment on V to Ni or in an f shell in our tests, it told rightly whether a magnet has a net moment or is an antiferromagnet in 4 of 7, gave moments to 7 of 18 that have no magnetic order, and made weak magnets' moments several times too large. Its competing phases and elements may have used any of our builds. Put on one zero, their energies agreed within 0.13 meV per atom in nine of ten, but about one magnetic run in fifty ended in another state."}, "notes": ["The moments are spins alone, and a site's is that within a sphere whose radius is about 0.4 of its atom's shortest bond.", "The polarisation is averaged over about 0.1 eV.", "r²SCAN can give a metal moments that are too large, or that the real one lacks, and can choose the wrong order."], "caution": "Some of these results are doubtful; see the notes after them.", "values": {"magnetic_order": "ferromagnetic", "kind_of_order_is_decided_in_this_method": true, "net_moment_μB_per_formula_unit": 0.18, "magnetisation_T": 0.003, "site_moments_μB": {"Mg": -0.14}, "spin_polarisation_at_fermi_level_percent": 6, "list_of_orders": [{"order": "parallel spins", "energy_meV_per_magnetic_atom": 0}, {"order": "no moments", "energy_meV_per_magnetic_atom": 28}]}, "structure": {"cell": {"a": 11.391}, "sites": [["Sr", "24g", 0, 0.1808, 0.3022], ["Mg", "2a", 0, 0, 0], ["Ag", "12e", 0.1224, 0, 0.5]], "relaxed_in": "r²SCAN", "starting_structure": "a calculated one from the Alexandria database"}, "ground_state": {"method": "r²SCAN", "program": "dft", "energy_above_hull_meV_per_atom": 28}, "notes_on_the_results": {"notes": ["By their coarse meshes of k-points, the list's energies can be several meV off.", "This is the lowest state found from four collinear starts. The list's distances and energies, per Mg, are from rougher runs with fewer k-points, on the structure relaxed from parallel spins. With the two compared states relaxed and with the full k-points, the best other state lies 16.2 meV per Mg higher."]}}